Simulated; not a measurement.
{"formula": "Ta3V8Ir", "space_group": "R3m", "property": "electric field gradients and quadrupole couplings", "method": {"name": "r²SCAN", "program": "dft", "known_error": "These runs use's own PAW data, which differ from the ground state's."}, "notes": ["The gradients are for atoms at rest. Vzz is the tensor's principal value of largest size. A coupling is the size of eQVzz/h, for the isotope's tabulated quadrupole moment Q (Stone, IAEA, INDC(NDS)-0833, 2021). A site's number counts its element's sites in the structure's order.", "Spin–orbit coupling is left out, which can move the gradients at and beside Ta and Ir. In our tests it moved some heavy elements' by next to nothing, and Bi's in Bi₂Se₃ by over half."], "caution": "Some of these results are doubtful; see the notes after them.", "values": {"sites": {"Ta1": {"Vzz_1e21_V_per_m2": -5.38, "asymmetry": 0.0, "isotope": "181Ta", "quadrupole_coupling_size_MHz": 413, "highest_NQR_line_MHz": 88.4}, "Ta2": {"Vzz_1e21_V_per_m2": 1.96, "asymmetry": 0.0, "isotope": "181Ta", "quadrupole_coupling_size_MHz": 150, "highest_NQR_line_MHz": 32.2}, "Ta3": {"Vzz_1e21_V_per_m2": 2.83, "asymmetry": 0.0, "isotope": "181Ta", "quadrupole_coupling_size_MHz": 217, "highest_NQR_line_MHz": 46.5}, "V1": {"Vzz_1e21_V_per_m2": null}, "V2": {"Vzz_1e21_V_per_m2": 1.61, "asymmetry": 0.0, "isotope": "51V", "quadrupole_coupling_size_MHz": 2.03, "highest_NQR_line_MHz": 0.434}, "V3": {"Vzz_1e21_V_per_m2": -1.72, "asymmetry": 0.74, "isotope": "51V", "quadrupole_coupling_size_MHz": 2.16, "highest_NQR_line_MHz": 0.436}, "V4": {"Vzz_1e21_V_per_m2": -1.3, "asymmetry": 0.02, "isotope": "51V", "quadrupole_coupling_size_MHz": 1.64, "highest_NQR_line_MHz": 0.351}, "Ir": {"Vzz_1e21_V_per_m2": -0.24, "asymmetry": 0.0, "Vzz_axis": "along c (towards a neighbouring Ta)", "isotope": "191Ir", "quadrupole_coupling_size_MHz": 4.69, "highest_NQR_line_MHz": 2.35}}}, "structure": {"cell": {"a": 4.993, "c": 24.186}, "sites": [["Ta", "3a", 0, 0, 0], ["Ta", "3a", 0, 0, 0.1247], ["Ta", "3a", 0, 0, 0.4994], ["V", "3a", 0, 0, 0.3116], ["V", "3a", 0, 0, 0.8133], ["V", "9b", 0.1665, 0.8335, 0.394], ["V", "9b", 0.1664, 0.8336, 0.897], ["Ir", "3a", 0, 0, 0.6235]], "relaxed_in": "r²SCAN", "starting_structure": "a calculated one from the Alexandria database"}, "ground_state": {"method": "r²SCAN", "program": "dft", "energy_above_hull_meV_per_atom": 86, "magnetic_order": "none"}, "notes_on_the_results": {"notes": ["In 10²¹ V/m², Vzz comes out as −0.09 (asymmetry 0.00) at V1. That isn't given as a value, since it changes much with the k-points.", "At Ir, a coarser mesh of k-points changes the gradient by 6%.", "By Löwdin's projections in the DFT code, Ir's d orbitals hold 7.85 electrons, and dxy + dx²−y² − (dxz + dyz)/2 − dz² is +0.02, with z along the axis of Vzz. These counts move charge from anions to cations, so they compare only between sites with like neighbours, and to about 0.03 electron. A positive imbalance makes Vzz more positive, but uneven p orbitals, which aren't counted, often outweigh it.", "The gradient at Ir is less sure than the known error says.", "At Ta1, Ta2, Ta3, V2, V3 and V4, a coarser mesh of k-points may change the gradient by up to a quarter, or by 0.04 × 10²¹ V/m² where it is small."]}, "run_times": {"this_property": ["r²SCAN single point with electric field gradients (12 atoms, 1,323 k-points): 2.9 min on 4 vCPUs (Intel Xeon).", "r²SCAN single point with electric field gradients on a coarser k-mesh as a check (12 atoms, 500 k-points): 54 s on 4 vCPUs (Intel Xeon).", "r²SCAN single point (12 atoms, 500 k-points): 44 s on 4 vCPUs (Intel Xeon).", "Together these used 18 vCPU-minutes."]}}